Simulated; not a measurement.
{"formula": "La2Co2P2N", "space_group": "C2/m", "property": "orbital make-up of the electronic states", "method": {"name": "r²SCAN, with Löwdin's projections of the states", "program": "our DFT code", "known_error": "In our tests on 61 crystals, our DFT code and VASP agreed within 0.05 eV on a centre and 1 point on a share nine times in ten, but another choice of orbitals often changes a share by 10 to 60% of itself, and typically moves a centre by 0.1 eV, or by 0.3 for an early metal's d and 0.7 for a metal's p."}, "notes": ["Our DFT code projects the states on free atoms' orbitals, made orthogonal by Löwdin's method, and our own script averages over energy, so counts and shares are approximate.", "A shell's centre is the mean energy of the middle 80% of its filled states, over all its element's atoms, and its marks are the means around their 10% and 90% points. Its count includes its share of the bonds, so a formally empty shell has one too.", "What a shell has below the lowest energy that is counted, as in the 2s bands of N, O and F, is left out, so its count can be short.", "Energies are from the Fermi level, and states are counted down to −12 eV. A shell may have gaps between its marks, so its centre is a mean and needn't be a level. Weight in a distant band can pull a mark far out, and the centre too.", "Densities of states are of both spins, and are converged to about 5%, except beside narrow peaks and in dips. Those at the Fermi level are averaged over about 0.1 eV, so beside a steep edge they take in its tail.", "The rest of the states lies in shells that aren't named, such as most elements' outer s, or in no orbital, as between the atoms. Most metals' empty p shells aren't projected on, so their neighbours' counts and shares take in part of that weight.", "The d shell of La is wide enough to take in part of the neighbours' states, so its weight in the filled states and at the Fermi level can be too high.", "The f shell of La is empty in the free atom, so its count is mixed in from other states, and its weight in the filled states and at the Fermi level depends much on the projection.", "The remaining notes are on the crystal's structure and ground state.", "A non-collinear magnetic order, of which none was calculated, may be lower.", "r²SCAN can give a metal moments that are too large, or that the real one lacks, and can choose the wrong order.", "r²SCAN puts the magnetic metals Cr, Fe and Co too low in energy beside many of their compounds, so this crystal's energy above the hull may be too high."], "caution": "The crystal's structure or ground state is in some doubt; see the notes after the results.", "values": {"filled_shells": {"La 5d": {"electrons_per_atom": 2.0, "centre_eV": -3.06, "lower_mark_eV": -7.9, "upper_mark_eV": -0.5}, "La 4f": {"electrons_per_atom": 0.2, "centre_eV": -1.99, "lower_mark_eV": -5.3, "upper_mark_eV": -0.2}, "Co 3d": {"electrons_per_atom": 7.8, "centre_eV": -2.42, "lower_mark_eV": -4.7, "upper_mark_eV": -0.6}, "P 3p": {"electrons_per_atom": 3.7, "centre_eV": -3.86, "lower_mark_eV": -5.5, "upper_mark_eV": -1.2}, "N 2p": {"electrons_per_atom": 4.0, "centre_eV": -4.22, "lower_mark_eV": -5.9, "upper_mark_eV": -1.6}}, "states_at_the_fermi_level_per_eV_per_atom": 0.7, "mean_states_per_eV_per_atom_in_ranges_from_the_fermi_level": {"−1.5 to 0 eV": 0.8, "−0.3 to 0 eV": 0.71, "0 to 0.3 eV": 0.59, "0 to 1.5 eV": 0.58}, "shares_at_the_fermi_level_percent": {"Co 3d": 49, "La 5d": 18, "P 3p": 15, "N 2p": 7, "La 4f": 6, "the rest": 5}, "states_at_the_fermi_level_per_eV_per_atom_of_its_element": {"La 5d": 0.43, "La 4f": 0.14, "Co 3d": 1.19, "P 3p": 0.38, "N 2p": 0.35}}, "structure": {"cell": {"a": 11.051, "b": 3.801, "c": 6.834, "beta": 124.49}, "sites": [["La", "4i", 0.4485, 0, 0.707], ["Co", "4i", 0.1945, 0, 0.0775], ["P", "4i", 0.1905, 0, 0.7419], ["N", "2a", 0, 0, 0]], "relaxed_in": "r²SCAN", "starting_structure": "a calculated one from the Alexandria database"}, "ground_state": {"method": "r²SCAN", "program": "our DFT code", "energy_above_hull_meV_per_atom": 154, "magnetic_order": "ferromagnetic", "kind_of_order_is_decided_in_this_method": false}, "notes_on_the_results": {"notes": ["Within 1.5 eV of the Fermi level the density of states, per eV and atom and averaged over about 0.1 eV, is highest (1.11) at −1.30 eV. It stays above half of that from −1.88 to +0.23 eV, which reaches beyond those 1.5 eV. Within 1.5 eV of the Fermi level it is lowest (0.44) at +1.25 eV.", "The remaining notes are on the crystal's structure and ground state.", "The magnetic order is undecided, since the lowest states are too close to rank with confidence."]}, "run_times": {"this_property": ["Our DFT code, r²SCAN single point with density of states (7 atoms, 11×11×11 k-mesh, 20×20×20 k-mesh for the density of states, spin-polarised): 4.2 min on 16 vCPUs (Intel Xeon)."]}}